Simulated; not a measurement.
{"material": "GaN with Sc on 16.7% of the cation sites, with the dopants filling adjacent basal planes in turn, stress-free", "series": ["GaN with 8 Sc on cation sites, in a cell of 48 formula units, stress-free: the dopants' arrangement changes", "GaN with n Sc on cation sites, in a cell of 48 formula units, with the dopants filling adjacent basal planes in turn, stress-free: the number n changes"], "method": "Plane-wave PAW DFT in our DFT code, with static nuclei, in a neutral periodic cell of 48 formula units, Ga40Sc8N48. Structures were searched with the learned potential PET-MAD, which also proposed the steps, and relaxed on r²SCAN+rVV10's forces at the k-point (¼, ¼, ¼). Values in r²SCAN, PBEsol and LDA are each relaxed again in that functional, on its own lattice, and HSE06's are single points on the r²SCAN+rVV10 structures. Energies, gaps and charges are taken on four k-points that include Γ, after a search for lower electronic states, which also tries spin in the main method, and in the others if the gap is narrow. A gap is between the last filled and the first empty level there, a defect's included. The smooth cutoff is centred at 570 eV, or 510 eV in HSE06. The cell's size and c/a are free, and it keeps its hexagonal shape. Coordinations are Hoppe's effective ones, with their weighted bond lengths. The dopants' and vacancies' sites aren't searched again in the reversed state, so it can differ in energy. Uniform reversal is a climbing elastic band on which the columns of atoms along c are held in step. The atoms are otherwise free. A barrier is its top over the starting state. That top wasn't tested for a second unstable direction, so a lower way may lie beside it. The polarisation is half the charge that a reversal moves along c, by Berry phases. Those phases, and the images' and the reversed state's energies, are at (¼, ¼, ¼). The steepest slope is the field along c at which the band's own path would run downhill throughout. Nothing is relaxed in a field, so it only estimates the intrinsic coercive field. Real films switch by nuclei and moving walls, at lower fields. The free path holds no atoms, and its barrier depends on the cell's size. It was searched with PET-MAD, on which its way between the saddles rests. The other methods have only the saddle that is highest in the main one.", "known_errors": ["The checks against measurements give mean differences, for r²SCAN+rVV10 unless another method is named. Our marks were set beforehand. A value's is in brackets, and changes between compositions or stresses have to be within 50% of their size, with 80% going the right way.", "The polarisation, against the remanent one of AlScN, AlBN, AlYN, AlGdN, GaScN and ZnMgO films: 7% off on 15 values (mark 10%); the changes are 37% off; 6 of 6 go the right way. This met our marks.", "The steepest slope of a uniform reversal's energy against its polarisation, in stress-free cells, against alloy films' coercive fields: 4.0 times as large on 9 values (mark 50%). This missed our marks. In clamped AlScN it's 6 times. Films switch by nuclei and moving walls.", "That slope's relative changes, against those of coercive fields: the changes are 39% off; 12 of 14 go the right way. This met our marks.", "Barriers have no measured values. Other dopants weren't checked, nor the effects of vacancies.", "VASP's r²SCAN+rVV10 differs by 1% on 6 barriers (of 228 meV per formula unit on average).", "In undoped crystals, on 24 barriers (of 409 meV per formula unit on average), the differences from the RPA are 3% for r²SCAN+rVV10, 4% for r²SCAN, 8% for PBEsol, 4% for LDA and 2% for HSE06.", "The free path is searched twice, the second time harder, and the lower sound one is kept. ", "Our DFT code warns that the Berry phases' mesh is coarse, but 2×2×4 k-points changed 7 polarisations by 0.2% at most.", "Another quasi-random arrangement of the dopants changed 12 uniform barriers by 4% on average, and 19 meV per formula unit at most."], "starting_state": {"r²SCAN+rVV10": {"a_A": 3.227, "c_A": 5.23, "c_over_a": 1.621, "mean_u": 0.3783, "least_and_most_buckling_of_a_column_A": [0.58, 0.67], "volume_per_cation_site_A3": 23.59, "by_element": {"Ga": {"coordination": 4.0, "bond_A": 1.956, "bader_charge_e": 1.66}, "Sc": {"coordination": 4.0, "bond_A": 2.044, "bader_charge_e": 1.87}, "N": {"coordination": 4.0, "bond_A": 1.968, "bader_charge_e": -1.69}}}, "gap_eV": {"r²SCAN+rVV10": 2.56, "HSE06": 3.4}}, "uniform_reversal": {"by the layered hexagonal structure": {"motion": "Each buckled layer flattens, and buckles the other way.", "barrier_meV_per_formula_unit": {"r²SCAN+rVV10": 360.2, "r²SCAN": 370.7, "PBEsol": 340.9, "LDA": 350.7, "HSE06": 366.1}, "polarisation_uC_per_cm2": {"r²SCAN+rVV10": 127.6, "r²SCAN": 127.1, "PBEsol": 127.4, "LDA": 130.0}, "steepest_slope_as_a_field_there_and_back_MV_per_cm": {"r²SCAN+rVV10": [37.4, 37.4], "r²SCAN": [38.1, 38.2], "PBEsol": [35.6, 35.7], "LDA": [37.0, 37.0]}, "reversed_state's_energy_meV_per_formula_unit": {"r²SCAN+rVV10": 0.1, "r²SCAN": 0.1, "PBEsol": 0.1, "LDA": 0.1}, "r²SCAN+rVV10": {"anions'_mean_travel_against_the_cations_A": 1.273, "effective_charge_of_an_anion_over_that_travel_e": -2.95, "images": {"charge_switched_uC_per_cm2": [0.0, 5.9, 14.9, 28.9, 51.5, 85.1, 127.7, 170.2, 203.8, 226.4, 240.4, 249.4, 255.3], "energy_meV_per_formula_unit": [0.0, 19.0, 68.2, 141.2, 232.5, 320.7, 360.1, 320.7, 232.6, 141.1, 68.3, 18.9, 0.1], "largest_force_left_eV_per_A": 0.03}}, "top": {"r²SCAN+rVV10": {"a_A": 3.394, "c_A": 4.553, "c_over_a": 1.342, "mean_u": 0.5, "least_and_most_buckling_of_a_column_A": [0.0, 0.0], "volume_per_cation_site_A3": 22.71, "by_element": {"Ga": {"coordination": 4.1, "bond_A": 1.998, "bader_charge_e": 1.7}, "Sc": {"coordination": 4.2, "bond_A": 2.06, "bader_charge_e": 1.89}, "N": {"coordination": 4.1, "bond_A": 2.006, "bader_charge_e": -1.73}}}, "gap_eV": {"r²SCAN+rVV10": 1.69, "HSE06": 2.5}}}}, "lowest_free_path_found": {"search": "PET-MAD relaxed 10 paths, towards 1 reversed state. The one that was kept, by its r²SCAN+rVV10 top, began as the route by the layered hexagonal structure, taken by single columns. It has 22 high summits in PET-MAD, of which r²SCAN+rVV10 refined 1.", "barrier_meV_per_formula_unit": {"r²SCAN+rVV10": 98.2, "r²SCAN": 92.6, "PBEsol": 90.5, "LDA": 96.5, "HSE06": 89.2}, "r²SCAN+rVV10": {"barrier_eV_per_cell": 4.71, "barrier_over_the_lowest_uniform_one": 0.27, "columns_at_the_top": {"under a fifth of the way": 7, "on their way": 1, "over four fifths of the way": 16}}, "top": {"r²SCAN+rVV10": {"a_A": 3.237, "c_A": 5.318, "c_over_a": 1.643, "mean_u": 0.546, "least_and_most_buckling_of_a_column_A": [-0.72, 0.73], "volume_per_cation_site_A3": 24.13, "by_element": {"Ga": {"coordination": 3.9, "bond_A": 1.952, "bader_charge_e": 1.66}, "Sc": {"coordination": 3.9, "bond_A": 2.042, "bader_charge_e": 1.87}, "N": {"coordination": 3.9, "bond_A": 1.964, "bader_charge_e": -1.69}}}, "gap_eV": {"r²SCAN+rVV10": 2.41, "HSE06": 3.25}}}, "changes": {"from": "GaN with Sc on 16.7% of the cation sites, stress-free", "the barrier to uniform reversal by the layered hexagonal structure, in meV per formula unit": {"r²SCAN+rVV10": 24.3, "r²SCAN": 25.4, "PBEsol": 25.6, "LDA": 27.2, "HSE06": 24.1, "methods_agree_on_the_sign": "yes"}, "the barrier on the lowest free path found, in meV per formula unit": {"r²SCAN+rVV10": -5.0, "r²SCAN": -5.2, "PBEsol": -5.7, "LDA": -6.1, "HSE06": -5.4, "methods_agree_on_the_sign": "yes"}, "the polarisation that reverses by the layered hexagonal structure, in μC/cm²": {"r²SCAN+rVV10": 1.4, "r²SCAN": 1.4, "PBEsol": 1.3, "LDA": 1.5, "methods_agree_on_the_sign": "yes"}}, "r²SCAN+rVV10_structure_at_the_top_by_the_layered_hexagonal_structure": {"cell_A": [[10.181, 0.0, 0.0], [0.0, 11.756, 0.0], [0.0, 0.0, 9.106]], "fractional_positions": {"Ga": "0.9982 0.0087 0.9696; 0.1604 0.2461 0.9695; 0.9992 0.1675 0.2280; 0.1661 0.4145 0.2212; 0.9998 0.0002 0.4696; 0.1673 0.2501 0.4696; 0.9992 0.1674 0.7112; 0.1661 0.4145 0.7179; 0.0006 0.6656 0.2213; 0.1650 0.9193 0.2228; 0.0005 0.4997 0.4696; 0.1671 0.7507 0.4696; 0.0006 0.6655 0.7178; 0.1649 0.9193 0.7164; 0.3322 0.1680 0.2215; 0.5010 0.4178 0.2231; 0.3348 0.9999 0.4696; 0.4995 0.2498 0.4695; 0.3322 0.1680 0.7177; 0.5009 0.4177 0.7161; 0.3325 0.6669 0.2198; 0.5005 0.9163 0.2174; 0.3325 0.5004 0.4695; 0.5004 0.7501 0.4696; 0.3325 0.6669 0.7193; 0.5004 0.9163 0.7217; 0.8357 0.2495 0.9695; 0.6676 0.1675 0.2223; 0.8321 0.4150 0.2254; 0.6659 0.9993 0.4695; 0.8325 0.2497 0.4696; 0.6676 0.1674 0.7169; 0.8320 0.4150 0.7137; 0.6707 0.4951 0.9696; 0.6681 0.6645 0.2217; 0.8354 0.9175 0.2223; 0.6667 0.5001 0.4696; 0.8335 0.7500 0.4695; 0.6680 0.6645 0.7174; 0.8353 0.9174 0.7169", "Sc": "0.9960 0.4929 0.9696; 0.1631 0.7559 0.9695; 0.3294 0.0037 0.9696; 0.5017 0.2533 0.9696; 0.3323 0.4969 0.9696; 0.5031 0.7448 0.9696; 0.6727 0.0029 0.9696; 0.8360 0.7498 0.9697", "N": "0.9997 0.0018 0.2279; 0.1658 0.2492 0.2276; 0.9997 0.1671 0.4696; 0.1668 0.4173 0.4696; 0.9995 0.0018 0.7113; 0.1657 0.2491 0.7115; 0.9972 0.1696 0.9696; 0.1644 0.4040 0.9696; 0.9994 0.4988 0.2228; 0.1662 0.7517 0.2232; 0.0005 0.6665 0.4695; 0.1677 0.9171 0.4699; 0.9994 0.4987 0.7164; 0.1661 0.7516 0.7160; 0.0016 0.6625 0.9696; 0.1544 0.9276 0.9693; 0.3337 0.0006 0.2224; 0.5000 0.2505 0.2221; 0.3343 0.1662 0.4696; 0.4986 0.4164 0.4694; 0.3338 0.0006 0.7167; 0.5000 0.2505 0.7171; 0.3234 0.1742 0.9695; 0.5093 0.4225 0.9698; 0.3325 0.4997 0.2223; 0.5010 0.7488 0.2223; 0.3334 0.6669 0.4697; 0.5001 0.9160 0.4696; 0.3325 0.4996 0.7169; 0.5009 0.7488 0.7168; 0.3299 0.6669 0.9695; 0.5015 0.9164 0.9696; 0.6674 0.0002 0.2228; 0.8334 0.2497 0.2273; 0.6653 0.1661 0.4696; 0.8341 0.4168 0.4698; 0.6674 0.0001 0.7163; 0.8333 0.2496 0.7119; 0.6765 0.1726 0.9696; 0.8245 0.4082 0.9694; 0.6674 0.4991 0.2281; 0.8342 0.7501 0.2226; 0.6671 0.6673 0.4696; 0.8327 0.9161 0.4694; 0.6672 0.4991 0.7111; 0.8341 0.7500 0.7166; 0.6718 0.6535 0.9696; 0.8454 0.9222 0.9698"}}, "run_times": ["one route's r²SCAN+rVV10 relaxations and elastic bands in our DFT code, with starts and steps from PET-MAD (96 atoms): 536 s on 8 vCPUs (Intel Xeon).", "a search for paths with PET-MAD, and its r²SCAN+rVV10 saddles in our DFT code, 2 runs (96 atoms): 2,646 to 7,983 s each on 8 vCPUs (AMD EPYC, Intel Xeon).", "r²SCAN+rVV10 single points in our DFT code, with a search for lower electronic states and Bader charges (96 atoms): 1,838 s on 8 vCPUs (Intel Xeon).", "the phases, bands and saddle relaxed again in r²SCAN, in our DFT code, with steps from PET-MAD (96 atoms): 741 s on 8 vCPUs (AMD EPYC).", "r²SCAN single points in our DFT code, with a search for lower electronic states (96 atoms): 474 s on 8 vCPUs (Intel Xeon).", "the phases, bands and saddle relaxed again in PBEsol, in our DFT code, with steps from PET-MAD (96 atoms): 572 s on 8 vCPUs (Intel Xeon).", "PBEsol single points in our DFT code, with a search for lower electronic states (96 atoms): 121 s on 8 vCPUs (Intel Xeon).", "the phases, bands and saddle relaxed again in LDA, in our DFT code, with steps from PET-MAD (96 atoms): 730 s on 8 vCPUs (Intel Xeon).", "LDA single points in our DFT code, with a search for lower electronic states (96 atoms): 117 s on 8 vCPUs (AMD EPYC).", "HSE06 single points in our DFT code, with a search for lower electronic states (96 atoms): 1,479 s on 16 vCPUs (Intel Xeon).", "r²SCAN+rVV10 single points in our DFT code, with a search for lower electronic states and Berry phases (96 atoms): 664 s on 8 vCPUs (AMD EPYC).", "r²SCAN single points in our DFT code, with a search for lower electronic states and Berry phases (96 atoms): 506 s on 8 vCPUs (AMD EPYC).", "PBEsol single points in our DFT code, with a search for lower electronic states and Berry phases (96 atoms): 137 s on 8 vCPUs (AMD EPYC).", "LDA single points in our DFT code, with a search for lower electronic states and Berry phases (96 atoms): 193 s on 8 vCPUs (AMD EPYC)."]}